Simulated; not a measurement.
{"formula": "La3Zn11", "space_group": "Immm", "property": "electric field gradients and quadrupole couplings", "method": {"name": "r²SCAN", "program": "dft", "known_error": "In our tests on 74 crystals, 83 quadrupole couplings of various elements lay typically 10% from the measured ones, and within 25% four times in five, though small ones can be far off."}, "notes": ["The gradients are for atoms at rest. Vzz is the tensor's principal value of largest size. A coupling is the size of eQVzz/h, for the isotope's tabulated quadrupole moment Q (Stone, IAEA, INDC(NDS)-0833, 2021). A site's number counts its element's sites in the structure's order."], "caution": "Some of these results are doubtful; see the notes after them.", "values": {"sites": {"La1": {"Vzz_1e21_V_per_m2": -13.5, "asymmetry": 0.4, "Vzz_axis": "along c", "isotope": "139La", "quadrupole_coupling_size_MHz": 67.4, "highest_NQR_line_MHz": 14.2}, "La2": {"Vzz_1e21_V_per_m2": 4.27, "asymmetry": 0.14, "Vzz_axis": "along b (towards a neighbouring Zn)", "isotope": "139La", "quadrupole_coupling_size_MHz": 21.3, "highest_NQR_line_MHz": 4.54}, "Zn1": {"Vzz_1e21_V_per_m2": -3.02, "asymmetry": 0.74, "isotope": "67Zn", "quadrupole_coupling_size_MHz": 8.91, "highest_NQR_line_MHz": 2.46}, "Zn2": {"Vzz_1e21_V_per_m2": -1.88, "asymmetry": 0.0, "isotope": "67Zn", "quadrupole_coupling_size_MHz": 5.55, "highest_NQR_line_MHz": 1.66}, "Zn3": {"Vzz_1e21_V_per_m2": 3.22, "asymmetry": 0.66, "isotope": "67Zn", "quadrupole_coupling_size_MHz": 9.5, "highest_NQR_line_MHz": 2.66}, "Zn4": {"Vzz_1e21_V_per_m2": 4.19, "asymmetry": 0.48, "isotope": "67Zn", "quadrupole_coupling_size_MHz": 12.4, "highest_NQR_line_MHz": 3.56}}}, "structure": {"cell": {"a": 4.503, "b": 8.867, "c": 13.509}, "sites": [["La", "2a", 0, 0, 0], ["La", "4i", 0, 0, 0.2963], ["Zn", "2d", 0.5, 0, 0.5], ["Zn", "4h", 0, 0.1829, 0.5], ["Zn", "8l", 0, 0.2823, 0.1382], ["Zn", "8l", 0, 0.358, 0.3443]], "relaxed_in": "r²SCAN", "starting_structure": "a calculated one, made by putting other elements into a structure from the Materials Project or the Crystallography Open Database and relaxing it with the learned potential PET-OMat"}, "ground_state": {"method": "r²SCAN", "program": "dft", "energy_above_hull_meV_per_atom": 24, "magnetic_order": "none"}, "notes_on_the_results": {"notes": ["At Zn1, Zn2, Zn3 and Zn4, a coarser mesh of k-points may change the gradient by up to a quarter, or by 0.04 × 10²¹ V/m² where it is small."]}, "run_times": {"this_property": ["r²SCAN single point with electric field gradients, 2 runs (14 atoms): 15 s (324 k-points) and 20 s (675 k-points) on 16 vCPUs (AMD EPYC)."]}}